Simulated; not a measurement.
{"material": "amorphous SiO₂/largely crystalline HfO₂ with an oxide layer of 50% Ge and 50% Rb, at 3.6×10¹⁴ cations/cm²", "family": "thinner and thicker dipole layers between amorphous silica and largely crystalline hafnia", "design": {"dopant": "Rb", "codopant": "Ge", "share": 50, "cations": 4}, "added_cations_1e14_per_cm2": {"Ge": 1.81, "Rb": 1.81}, "method": "Learned potentials made this structure. NEP89 quenched the two films, and PET-MAD relaxed them, and then, with every mass set to 25 u, melted the middle of the stack at 5000 K, held it at 3200 K for 4.5 ps, cooled it to 1400 K in 9 ps and then to 100 K, and relaxed it. r²SCAN at 500 eV (PAW, Γ point, dipole correction) then relaxed it for up to 12 steps, towards 0.12 eV/Å. Atoms tagged 0 stayed where the potentials put them, and those tagged 2 moved as one body. The undoped stacks' and crystalline oxides' values were calculated beforehand in the DFT code, with the same PAW files. A threshold shift is the vacuum step of a blank, which is the same stack with a layer of HfO₂, less this stack's. The blank's layer has as many cations as this one. What HSE06 adds to the blank is taken from a blank with eight. No cell was tested for whether bonds still join the silica to the hafnia.", "check_against_measurements": "At this dose the method failed its check. With La, Al and Y, mean shifts from the blank were 0.165 V off, where predicting no shift gives 0.166, though the three came out in the measured order. From the stack with no layer, which wasn't the check's zero, they were 0.05 V off. The measured values were interpolated or scaled from other doses, and the other elements and quantities are unchecked at this one. No measured shift was compared for Ge. No measured shift was compared for Rb.", "limits": "There is no silicon channel, gate metal or fixed charge, and the layer was put at the interface by hand. The potentials have no explicit long-range electrostatics. PET-MAD's energies favour large dipoles more than r²SCAN's do, so it probably exaggerates differences between layers. The slab's free faces can set its gap. The melt's height is fixed by an assumed volume for each oxide, which the added thickness mostly repeats.", "note": "This is one small glass. Its step scatters from glass to glass by 0.6 to 1.2 V, depending on the layer, so only the mean of many is a prediction. A state's shares are as the DFT code divides it among the atoms, and another division would give other shares.", "zero_of_the_shifts": "The blank only adds HfO₂ to HfO₂, which should shift nothing, yet its vacuum step lies 0.21 ± 0.05 V from that of the stack with no layer, for an unknown cause. So the zero of these shifts is unsure by about that much, and those from the blank were mostly more negative than the measured ones.", "threshold_shift_of_all_cells_V": {"mean": -0.811, "standard_error": 0.086, "cells": 125, "mean_from_the_stack_with_no_layer": -0.596}, "r2SCAN": {"vacuum_step_hafnia_less_silica_eV": -1.361, "slab_gap_eV": 3.952, "highest_filled_state_shares": {"Si": 0.0, "O": 0.96, "Hf": 0.04, "Rb": 0.0, "Ge": 0.0}, "lowest_empty_state_shares": {"Si": 0.0, "O": 0.45, "Hf": 0.55, "Rb": 0.0, "Ge": 0.0}, "threshold_shift_V": -0.382, "largest_force_left_eV_per_angstrom": 0.067, "dopants": {"Ge": {"effective_coordination_number": 3.99, "oxygen_bond_angstrom": 1.768, "share_of_its_oxygens_on_Si": 0.5, "share_of_its_oxygens_on_Hf": 0.5}, "Rb": {"effective_coordination_number": 8.86, "oxygen_bond_angstrom": 3.157, "share_of_its_oxygens_on_Si": 0.38, "share_of_its_oxygens_on_Hf": 0.81}}, "Si_O_Si_bridges": 42, "oxygens_on_one_Si": 12, "O_O_bonds": 0}, "structure_from_the_learned_potentials": {"cell_angstrom": [10.5, 10.5, 28.0], "elements": "Si O O O O O O Si O Si O O Si O Si Si O O O O O O O Si O Si Si Si O Si O O Si O Si O O O Si Si O O O O O O Si Si O O O O O O Si Si O O O O O Si Si O O O O Si O Si O Si O Hf Hf O Hf Hf Hf O O Hf Hf O O Hf Hf O Hf O O O O O O O Hf O Hf Hf O O O Hf O O O O O O Hf O O Hf O O O Hf O O O Hf O O O Hf O Hf O O O O O O O Hf Hf O Hf Hf O O O O Rb O Rb O O O Ge O Ge", "tags": "000101010101000101100110101010011100000101101001111000110010110010111110122221212221221211212122211112212211221111111222222112211121212112212111111111111", "positions_angstrom": [[4.192, 7.309, 6.276], [10.113, 2.678, 6.952], [5.676, 0.878, 5.154], [4.145, 5.082, 12.24], [7.445, 2.252, 6.66], [5.421, 9.865, 12.513], [2.158, 2.069, 6.431], [6.346, 9.45, 11.238], [2.629, 6.923, 6.049], [9.889, 2.918, 15.798], [1.363, 6.406, 8.377], [3.62, 3.377, 10.253], [7.486, 5.762, 8.611], [6.693, 7.176, 8.497], [5.198, 10.013, 5.973], [8.471, 0.293, 9.774], [8.448, 8.192, 6.41], [7.664, 5.117, 10.058], [7.552, 8.518, 11.862], [10.499, 6.681, 6.009], [5.989, 3.708, 5.286], [0.206, 1.519, 15.783], [1.218, 7.94, 10.694], [3.377, 1.341, 7.226], [1.405, 10.164, 12.105], [1.363, 6.176, 6.749], [0.438, 0.818, 11.55], [5.959, 2.256, 6.036], [7.111, 0.277, 10.68], [1.162, 3.162, 7.112], [6.44, 9.789, 6.994], [8.059, 6.02, 12.413], [1.053, 6.478, 9.989], [1.109, 8.077, 13.53], [8.837, 1.728, 7.257], [5.156, 6.067, 5.917], [8.263, 9.516, 8.813], [6.666, 4.734, 7.656], [5.213, 7.354, 9.114], [8.826, 5.291, 11.175], [4.788, 8.552, 5.37], [5.112, 4.562, 14.638], [4.639, 5.982, 9.834], [4.737, 2.256, 7.136], [9.851, 0.125, 10.576], [1.644, 3.34, 8.668], [6.424, 5.077, 6.062], [9.23, 2.93, 13.009], [0.372, 8.952, 16.449], [8.322, 2.576, 16.172], [9.366, 3.872, 11.707], [8.926, 6.031, 7.927], [8.643, 1.626, 8.864], [3.774, 10.405, 6.642], [3.775, 5.135, 13.809], [7.466, 7.394, 13.032], [4.245, 7.67, 7.874], [7.83, 5.786, 5.562], [5.443, 8.594, 10.169], [1.404, 4.589, 6.426], [2.134, 5.486, 10.656], [1.726, 8.567, 12.115], [8.938, 6.659, 6.416], [8.978, 0.225, 6.644], [10.013, 1.534, 12.686], [2.813, 1.052, 8.724], [10.062, 6.039, 10.467], [2.434, 2.377, 9.688], [1.434, 1.892, 10.855], [3.663, 4.973, 10.703], [5.896, 7.385, 13.548], [8.029, 9.513, 7.202], [3.276, 6.562, 14.377], [9.606, 1.511, 22.419], [4.358, 9.344, 21.318], [0.86, 7.906, 22.842], [6.107, 1.509, 22.42], [9.244, 1.737, 19.114], [9.606, 6.76, 22.418], [4.944, 1.039, 18.143], [2.608, 8.228, 21.026], [7.856, 9.347, 21.321], [2.608, 6.757, 22.415], [4.372, 3.546, 19.272], [0.854, 5.465, 22.785], [0.857, 4.094, 21.317], [3.822, 3.208, 15.789], [7.852, 5.467, 22.792], [2.512, 2.844, 18.726], [2.768, 1.664, 16.887], [7.858, 2.66, 22.845], [2.623, 6.906, 17.128], [6.108, 2.98, 21.03], [3.713, 9.171, 14.766], [7.859, 7.909, 22.846], [4.357, 7.906, 22.844], [7.856, 4.097, 21.319], [0.793, 1.679, 18.753], [1.097, 5.419, 17.529], [6.148, 9.92, 18.675], [7.863, 8.951, 19.197], [2.608, 2.977, 21.024], [4.355, 2.656, 22.844], [4.324, 0.112, 16.294], [7.852, 0.218, 22.794], [9.595, 0.258, 20.834], [2.763, 4.22, 17.243], [0.599, 7.026, 18.677], [0.86, 2.656, 22.843], [2.603, 0.253, 20.833], [2.489, 8.223, 18.656], [7.959, 3.448, 19.191], [4.373, 8.908, 19.19], [0.971, 0.337, 17.169], [9.526, 0.106, 17.868], [2.696, 9.552, 17.08], [7.674, 2.774, 13.455], [0.858, 9.344, 21.317], [9.606, 8.232, 21.03], [6.103, 0.257, 20.834], [0.854, 0.215, 22.787], [4.357, 4.095, 21.317], [2.604, 5.503, 20.832], [4.874, 1.614, 15.154], [7.932, 5.331, 15.378], [6.108, 6.758, 22.418], [6.101, 5.506, 20.832], [6.114, 2.699, 18.644], [5.921, 9.515, 16.766], [0.974, 9.452, 19.145], [4.358, 0.215, 22.789], [8.609, 7.367, 17.064], [6.108, 8.231, 21.03], [7.384, 1.069, 18.756], [9.595, 5.507, 20.833], [6.964, 3.677, 15.117], [9.688, 8.54, 18.268], [9.607, 2.982, 21.03], [2.608, 1.508, 22.417], [1.922, 7.858, 15.341], [4.357, 5.464, 22.788], [0.329, 6.39, 15.698], [9.974, 3.574, 14.303], [1.126, 4.202, 19.211], [8.265, 10.452, 14.943], [5.762, 3.533, 16.868], [5.997, 6.402, 17.808], [2.76, 3.946, 14.306], [10.375, 3.98, 16.887], [8.49, 7.748, 14.267], [9.068, 6.655, 15.546], [3.324, 8.223, 12.111], [4.535, 8.544, 13.326]]}, "structure_after_r2SCAN": {"cell_angstrom": [10.5, 10.5, 28.0], "elements": "Si O O O O O O Si O Si O O Si O Si Si O O O O O O O Si O Si Si Si O Si O O Si O Si O O O Si Si O O O O O O Si Si O O O O O O Si Si O O O O O Si Si O O O O Si O Si O Si O Hf Hf O Hf Hf Hf O O Hf Hf O O Hf Hf O Hf O O O O O O O Hf O Hf Hf O O O Hf O O O O O O Hf O O Hf O O O Hf O O O Hf O O O Hf O Hf O O O O O O O Hf Hf O Hf Hf O O O O Rb O Rb O O O Ge O Ge", "tags": "000101010101000101100110101010011100000101101001111000110010110010111110122221212221221211212122211112212211221111111222222112211121212112212111111111111", "positions_angstrom": [[4.192, 7.309, 6.276], [10.113, 2.678, 6.952], [5.676, 0.878, 5.154], [4.336, 4.933, 12.153], [7.445, 2.252, 6.66], [5.65, 9.65, 12.568], [2.158, 2.069, 6.431], [6.519, 9.312, 11.235], [2.629, 6.923, 6.049], [10.126, 2.678, 15.651], [1.363, 6.406, 8.377], [3.716, 3.336, 10.149], [7.486, 5.762, 8.611], [6.693, 7.176, 8.497], [5.198, 10.013, 5.973], [8.579, 0.271, 9.764], [8.448, 8.192, 6.41], [7.704, 5.064, 10.031], [7.692, 8.263, 11.741], [10.499, 6.681, 6.009], [5.989, 3.708, 5.286], [0.463, 1.287, 15.641], [1.283, 7.826, 10.698], [3.377, 1.341, 7.226], [1.593, 10.066, 11.979], [1.363, 6.176, 6.749], [0.593, 0.703, 11.453], [5.959, 2.256, 6.036], [7.319, 0.171, 10.8], [1.162, 3.162, 7.112], [6.44, 9.789, 6.994], [8.221, 5.769, 12.409], [1.12, 6.376, 9.989], [1.317, 8.014, 13.5], [8.837, 1.728, 7.257], [5.156, 6.067, 5.917], [8.263, 9.516, 8.813], [6.666, 4.734, 7.656], [5.213, 7.354, 9.114], [8.914, 5.094, 11.106], [4.788, 8.552, 5.37], [5.342, 4.376, 14.549], [4.69, 5.963, 9.801], [4.737, 2.256, 7.136], [10.047, 0.074, 10.393], [1.644, 3.34, 8.668], [6.424, 5.077, 6.062], [9.357, 2.723, 12.889], [0.606, 8.719, 16.352], [8.563, 2.336, 16.043], [9.43, 3.635, 11.558], [8.926, 6.031, 7.927], [8.643, 1.626, 8.864], [3.774, 10.405, 6.642], [4.002, 4.948, 13.729], [7.633, 7.174, 12.951], [4.245, 7.67, 7.874], [7.83, 5.786, 5.562], [5.51, 8.593, 10.157], [1.404, 4.589, 6.426], [2.229, 5.403, 10.643], [1.892, 8.467, 12.064], [8.938, 6.659, 6.416], [8.978, 0.225, 6.644], [10.103, 1.305, 12.596], [2.813, 1.052, 8.724], [10.154, 5.87, 10.449], [2.472, 2.379, 9.668], [1.536, 1.889, 10.878], [3.762, 4.907, 10.651], [6.066, 7.137, 13.461], [8.029, 9.513, 7.202], [3.493, 6.382, 14.26], [9.869, 1.237, 22.281], [4.622, 9.07, 21.18], [1.123, 7.631, 22.705], [6.37, 1.235, 22.282], [9.513, 1.509, 18.973], [9.869, 6.486, 22.28], [5.213, 0.791, 18.019], [2.871, 7.954, 20.888], [8.119, 9.073, 21.184], [2.871, 6.483, 22.277], [4.628, 3.286, 19.136], [1.117, 5.191, 22.647], [1.12, 3.82, 21.179], [4.069, 2.969, 15.67], [8.115, 5.193, 22.654], [2.762, 2.608, 18.597], [3.026, 1.414, 16.788], [8.121, 2.385, 22.707], [2.868, 6.65, 17.02], [6.371, 2.706, 20.892], [3.924, 8.947, 14.693], [8.122, 7.634, 22.708], [4.62, 7.632, 22.706], [8.119, 3.823, 21.182], [1.063, 1.418, 18.645], [1.333, 5.172, 17.401], [6.419, 9.681, 18.529], [8.116, 8.701, 19.067], [2.871, 2.703, 20.887], [4.618, 2.382, 22.706], [4.566, -0.127, 16.187], [8.116, -0.056, 22.656], [9.858, -0.016, 20.696], [3.003, 3.977, 17.117], [0.847, 6.776, 18.548], [1.123, 2.382, 22.705], [2.866, -0.021, 20.695], [2.752, 7.972, 18.538], [8.216, 3.221, 19.046], [4.643, 8.653, 19.049], [1.219, 0.105, 17.046], [9.788, -0.125, 17.751], [2.93, 9.294, 16.959], [7.818, 2.562, 13.367], [1.121, 9.07, 21.179], [9.869, 7.958, 20.892], [6.366, -0.017, 20.696], [1.117, -0.059, 22.649], [4.62, 3.821, 21.179], [2.867, 5.229, 20.694], [5.079, 1.361, 15.025], [8.184, 5.121, 15.308], [6.371, 6.483, 22.281], [6.364, 5.232, 20.694], [6.38, 2.448, 18.534], [6.188, 9.292, 16.622], [1.238, 9.193, 19.022], [4.621, -0.06, 22.652], [8.865, 7.146, 16.954], [6.372, 7.956, 20.892], [7.655, 0.829, 18.658], [9.858, 5.233, 20.695], [7.2, 3.489, 15.036], [9.942, 8.301, 18.161], [9.87, 2.707, 20.892], [2.871, 1.234, 22.279], [2.159, 7.677, 15.276], [4.62, 5.19, 22.65], [0.564, 6.158, 15.56], [10.158, 3.354, 14.158], [1.362, 3.948, 19.076], [8.442, 10.252, 14.764], [5.998, 3.27, 16.745], [6.295, 6.151, 17.728], [3.005, 3.743, 14.207], [10.628, 3.717, 16.755], [8.672, 7.554, 14.167], [9.31, 6.459, 15.423], [3.486, 8.096, 12.016], [4.709, 8.297, 13.252]]}, "run_times": ["melt and quench of 2 cells with the learned potential PET-MAD, 64 runs (153 atoms): 1,929 to 5,661 s each on 4 vCPUs (AMD EPYC, Intel Xeon).", "r²SCAN relaxation, 128 runs (153 atoms): 96 to 841 s each on 16 vCPUs (AMD EPYC, Intel Xeon).", "HSE06 single point, 4 runs (153 atoms): 446 to 728 s each on 16 vCPUs (AMD EPYC, Intel Xeon)."]}